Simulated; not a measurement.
{"material": "GaN with Be on 16.7% of the cation sites and Sn on 16.7% of the cation sites, stress-free", "wanted": "its permittivity, stiffness and piezoelectric constants", "series": ["GaN with 8 Be on cation sites and 8 X on cation sites, in a cell of 48 formula units, stress-free: the element X changes", "GaN with n Be on cation sites and n Sn on cation sites, in a cell of 48 formula units, stress-free: the number n changes", "GaN with 8 X on cation sites and 8 Sn on cation sites, in a cell of 48 formula units, stress-free: the element X changes"], "method": "Plane-wave PAW DFT in our DFT code, at 0 K, in a neutral periodic cell of 48 formula units, Ga32Be8Sn8N48, with a smooth cutoff centred at 570 eV (510 in HSE06). Structures were searched with the learned potential PET-MAD, and relaxed on the forces of r²SCAN+rVV10. The cations are in one fixed quasi-random arrangement. The cell's a and c are relaxed, and it keeps its hexagonal shape. Values in r²SCAN, PBEsol, LDA and HSE06 are each relaxed again in that functional, on its own lattice. Gaps are between the last filled and the first empty level on four k-points that include Γ, after a search for lower electronic states. Optical permittivities and Born charges are by perturbation theory, on k-points that our DFT code refines. The ions' harmonic response, the stiffness and the Berry phases are by finite differences on a shifted 2×2×2 k-mesh, and in HSE06 on those four points.", "definitions": "Permittivities are relative and at fixed strain, stiffnesses are at fixed field, and piezoelectric constants are the proper ones. All are those of one domain, with no part from moving walls, hopping defects or a change of phase. Axis 3 is c, from a cation to the anion that it bonds along c, and the tensors are averaged about it. d33f = e33/C33 and e31f = e31 − e33·C13/C33 are a clamped film's, kt² = e33²/(e33² + ε₀·ε33·C33), and the sound speed is the longitudinal one at open circuit. The effective polar frequency is that at which one vibration with all the Born charges' strength would give the ions' part of the permittivity. The shifts are means along axis 3, for a field or a strain along it, and linearity is tested only there. Coordinations are Hoppe's effective ones.", "known_errors": ["Mean errors of r²SCAN+rVV10 against measurements at room temperature, with marks that were set beforehand: undoped wurtzites' stiffness, 5% on 15 values (mark 10%); undoped wurtzites' piezoelectric constants, 17% on 6 values (mark 20%); undoped wurtzites' static permittivity, 8% on 5 values (mark 15%); d33 in wurtzite alloys other than AlScN, 57% on 4 values (mark 30%), which misses; their gain in d33, 37% on 6 changes with doping (mark 50%); wurtzites' optical permittivity, 12% on 11 values (mark 10%) and 37% on 5 changes with doping (mark 50%), which misses.", "For GaN alone, the sizes were off by these amounts: static permittivity +0 to +1% (2 values); stiffness −2 to +5% (5 values); optical permittivity +1% (1 value).", "Most alloys' measured values are films' or resonators', and laboratories differ by up to about half, so that error may not all be the method's. Strained films, GaN's piezoelectric constants and hosts other than AlN, GaN and ZnO weren't checked against measurements.", "Against denser k-meshes, in three alloys, the semilocal permittivities, stiffnesses and e33 moved by 0.2% at most, and the shears' e by under 2%.", "In 8 polar cells VASP, along our DFT code's patterns of shifts, differed on average by 12.6% in the ions' part of ε33, 1.2% in e33 and 0.3% in C33.", "In 12 nitride alloys, the standard deviation between two or three quasi-random arrangements was 0 to 8% in e33, 1 to 12% in d33f and 0 to 5% in ε33."], "phases": {"wurtzite": {"static_permittivity_33": {"r²SCAN+rVV10": 11.92, "r²SCAN": 12.02, "PBEsol": 12.74, "LDA": 12.21, "HSE06": 11.52}, "static_permittivity_11": {"r²SCAN+rVV10": 10.68, "r²SCAN": 10.76, "PBEsol": 11.39, "LDA": 10.95, "HSE06": 10.32}, "optical_permittivity_33": {"r²SCAN+rVV10": 5.96, "r²SCAN": 5.94, "PBEsol": 6.62, "LDA": 6.38, "HSE06": 5.52}, "optical_permittivity_11": {"r²SCAN+rVV10": 5.75, "r²SCAN": 5.73, "PBEsol": 6.37, "LDA": 6.15, "HSE06": 5.34}, "e33_C_per_m2": {"r²SCAN+rVV10": 0.88, "r²SCAN": 0.8, "PBEsol": 0.86, "LDA": 0.94, "HSE06": 0.84}, "e31_C_per_m2": {"r²SCAN+rVV10": -0.44, "r²SCAN": -0.4, "PBEsol": -0.44, "LDA": -0.49, "HSE06": -0.4}, "e15_C_per_m2": {"r²SCAN+rVV10": -0.28, "r²SCAN": -0.24, "PBEsol": -0.28, "LDA": -0.31, "HSE06": -0.25}, "d33_pm_per_V": {"r²SCAN+rVV10": 3.3, "r²SCAN": 3.1, "PBEsol": 3.5, "LDA": 3.6, "HSE06": 3.2}, "d31_pm_per_V": {"r²SCAN+rVV10": -1.6, "r²SCAN": -1.5, "PBEsol": -1.7, "LDA": -1.8, "HSE06": -1.5}, "d15_pm_per_V": {"r²SCAN+rVV10": -3.1, "r²SCAN": -2.6, "PBEsol": -3.3, "LDA": -3.5, "HSE06": -2.6}, "d33f_pm_per_V": {"r²SCAN+rVV10": 2.46, "r²SCAN": 2.26, "PBEsol": 2.52, "LDA": 2.58, "HSE06": 2.35}, "e31f_C_per_m2": {"r²SCAN+rVV10": -0.68, "r²SCAN": -0.61, "PBEsol": -0.67, "LDA": -0.74, "HSE06": -0.63}, "thickness_coupling_kt2_percent": {"r²SCAN+rVV10": 2.0, "r²SCAN": 1.7, "PBEsol": 1.9, "LDA": 2.2, "HSE06": 1.9}, "C33_GPa": {"r²SCAN+rVV10": 359, "r²SCAN": 354, "PBEsol": 342, "LDA": 365, "HSE06": 357}, "C11_GPa": {"r²SCAN+rVV10": 336, "r²SCAN": 333, "PBEsol": 318, "LDA": 337, "HSE06": 338}, "C12_GPa": {"r²SCAN+rVV10": 125, "r²SCAN": 120, "PBEsol": 118, "LDA": 126, "HSE06": 122}, "C13_GPa": {"r²SCAN+rVV10": 96, "r²SCAN": 93, "PBEsol": 91, "LDA": 98, "HSE06": 95}, "C44_GPa": {"r²SCAN+rVV10": 91, "r²SCAN": 91, "PBEsol": 85, "LDA": 90, "HSE06": 94}, "sound_speed_along_c_km_per_s": {"r²SCAN+rVV10": 7.79, "r²SCAN": 7.75, "PBEsol": 7.62, "LDA": 7.78, "HSE06": 7.78}, "gap_eV": {"r²SCAN+rVV10": 1.49, "r²SCAN": 1.49, "PBEsol": 1.06, "LDA": 1.19, "HSE06": 2.33}, "lattice_constants_A": {"r²SCAN+rVV10": [3.175, 5.156], "r²SCAN": [3.182, 5.167], "PBEsol": [3.179, 5.165], "LDA": [3.15, 5.121], "HSE06": [3.18, 5.154]}, "what_explains_them_in_r²SCAN+rVV10": {"c_over_a": 1.624, "mean_u": 0.3774, "least_and_most_buckling_of_a_column_A": [0.5, 0.79], "volume_per_cation_site_A3": 22.51, "density_g_per_cm3": 6.033, "by_element": {"Ga": {"coordination": 4.0, "bond_A": 1.947, "bader_charge_e": 1.65, "born_charge_11_33_e": [2.64, 2.76], "shift_against_N_pm_per_MV_per_cm": 0.24, "shift_against_N_pm_per_percent_of_strain": 0.82}, "Be": {"coordination": 3.9, "bond_A": 1.816, "bader_charge_e": 1.73, "born_charge_11_33_e": [1.86, 1.95], "shift_against_N_pm_per_MV_per_cm": 0.27, "shift_against_N_pm_per_percent_of_strain": -0.21}, "Sn": {"coordination": 4.0, "bond_A": 2.045, "bader_charge_e": 2.03, "born_charge_11_33_e": [3.25, 3.6], "shift_against_N_pm_per_MV_per_cm": 0.34, "shift_against_N_pm_per_percent_of_strain": 1.46}, "N": {"coordination": 3.9, "bond_A": 1.934, "bader_charge_e": -1.73, "born_charge_11_33_e": [-2.62, -2.77]}}, "largest_shear_stress_that_the_held_shape_leaves_GPa": 0.3, "effective_polar_frequency_11_33_per_cm": [531, 511], "ions'_part_of_the_permittivity_33": {"linear": 5.97, "between fields of ±1 MV/cm": 5.97}, "with_the_ions_clamped": {"e33_C_per_m2": -0.77, "C33_GPa": 450}, "ions'_part_of_e33_C_per_m2": {"linear": 1.66, "between strains of ±0.5%": 1.66}}}}, "changes": {"from": "GaN, stress-free", "the wurtzite phase's static permittivity along c": {"r²SCAN+rVV10": 1.38, "r²SCAN": 1.39, "PBEsol": 1.55, "LDA": 1.51, "HSE06": 1.24, "methods_agree_on_the_sign": "yes"}, "the wurtzite phase's e33, in C/m²": {"r²SCAN+rVV10": 0.09, "r²SCAN": 0.07, "PBEsol": 0.11, "LDA": 0.13, "HSE06": 0.07, "methods_agree_on_the_sign": "yes"}, "the wurtzite phase's d33 with its plane clamped, in pm/V": {"r²SCAN+rVV10": 0.5, "r²SCAN": 0.44, "PBEsol": 0.56, "LDA": 0.6, "HSE06": 0.43, "methods_agree_on_the_sign": "yes"}, "the wurtzite phase's thickness coupling kt², in %": {"r²SCAN+rVV10": 0.4, "r²SCAN": 0.3, "PBEsol": 0.4, "LDA": 0.5, "HSE06": 0.3, "methods_agree_on_the_sign": "yes"}, "the wurtzite phase's C33, in GPa": {"r²SCAN+rVV10": -45, "r²SCAN": -45, "PBEsol": -40, "LDA": -44, "HSE06": -44, "methods_agree_on_the_sign": "yes"}}, "r²SCAN+rVV10_structure_of_the_wurtzite_phase": {"cell_A": [[9.525, 0.0, 0.0], [0.0, 10.999, 0.0], [0.0, 0.0, 10.312]], "fractional_positions": {"Ga": "0.9909 0.9983 0.9964; 0.1709 0.2382 0.0019; 0.0073 0.1666 0.2497; 0.9973 0.0028 0.5009; 0.1716 0.2408 0.5022; 0.0064 0.1665 0.7488; 0.1773 0.4094 0.7496; 0.9987 0.6709 0.2515; 0.1719 0.9308 0.2485; 0.0046 0.4954 0.5054; 0.9962 0.6679 0.7489; 0.1786 0.9346 0.7486; 0.3290 0.1652 0.2527; 0.4938 0.4063 0.2497; 0.4967 0.2389 0.5138; 0.3400 0.4959 0.9914; 0.5078 0.7654 0.9847; 0.4939 0.9303 0.2473; 0.5014 0.7641 0.5142; 0.4903 0.9265 0.7545; 0.8306 0.2375 0.9944; 0.6641 0.1562 0.2499; 0.6613 0.9973 0.4995; 0.8316 0.2432 0.5056; 0.6602 0.1631 0.7469; 0.8268 0.4134 0.7467; 0.6612 0.5053 0.9873; 0.8325 0.9218 0.2419; 0.6637 0.4988 0.5141; 0.8305 0.7546 0.5051; 0.6598 0.6670 0.7547; 0.8282 0.9170 0.7604", "Be": "0.1711 0.4070 0.2512; 0.3378 0.0051 0.9950; 0.3381 0.0099 0.5055; 0.3329 0.1641 0.7445; 0.4999 0.4127 0.7530; 0.3438 0.6635 0.7561; 0.6640 0.9919 0.9976; 0.8265 0.7596 0.9951", "Sn": "0.0018 0.4989 0.9975; 0.1702 0.7609 0.9830; 0.1686 0.7634 0.5134; 0.4967 0.2367 0.9846; 0.3311 0.6603 0.2431; 0.3355 0.4909 0.5135; 0.8361 0.4107 0.2535; 0.6699 0.6743 0.2462", "N": "0.0011 0.0023 0.1867; 0.1668 0.2594 0.1913; 0.9985 0.1681 0.4378; 0.1631 0.4110 0.4280; 0.9977 0.9979 0.6891; 0.1766 0.2450 0.6892; 0.0001 0.1663 0.9375; 0.1748 0.4088 0.9370; 0.0167 0.4999 0.1984; 0.1605 0.7578 0.1893; 0.9970 0.6650 0.4407; 0.1752 0.9332 0.4384; 0.0024 0.4975 0.6941; 0.1766 0.7483 0.7103; 0.9836 0.6756 0.9381; 0.1747 0.9368 0.9376; 0.3317 0.0056 0.1729; 0.5009 0.2448 0.1885; 0.3357 0.1584 0.4393; 0.5092 0.4094 0.4365; 0.3362 0.0140 0.6753; 0.4919 0.2554 0.7006; 0.3228 0.1514 0.9245; 0.5028 0.4170 0.9267; 0.3245 0.4840 0.1864; 0.4962 0.7600 0.1800; 0.3406 0.6686 0.4422; 0.4887 0.9226 0.4381; 0.3441 0.5048 0.7081; 0.4888 0.7489 0.6985; 0.3442 0.6632 0.9332; 0.4971 0.9316 0.9429; 0.6651 0.9968 0.1773; 0.8326 0.2394 0.1852; 0.6662 0.1652 0.4386; 0.8320 0.4166 0.4508; 0.6656 0.9968 0.6856; 0.8335 0.2469 0.6910; 0.6749 0.1464 0.9361; 0.8251 0.4095 0.9396; 0.6583 0.4963 0.1827; 0.8436 0.7538 0.1749; 0.6633 0.6669 0.4465; 0.8326 0.9159 0.4335; 0.6560 0.4960 0.6982; 0.8301 0.7494 0.6892; 0.6769 0.6740 0.9449; 0.8235 0.9101 0.9469"}}, "run_times": ["one phase's search with PET-MAD, and its r²SCAN+rVV10 relaxations in our DFT code, 2 runs (96 atoms): 119 to 162 s each on 8 vCPUs (Intel Xeon).", "r²SCAN+rVV10 relaxations and responses to fields and strains, for 1 phase, in our DFT code (96 atoms): 3,854 s on 16 vCPUs (Intel Xeon).", "the phases relaxed again in r²SCAN, in our DFT code, with steps from PET-MAD (96 atoms): 45 s on 8 vCPUs (AMD EPYC).", "r²SCAN relaxations and responses to fields and strains, for 1 phase, in our DFT code (96 atoms): 2,724 s on 16 vCPUs (AMD EPYC).", "the phases relaxed again in PBEsol, in our DFT code, with steps from PET-MAD (96 atoms): 79 s on 8 vCPUs (Intel Xeon).", "PBEsol relaxations and responses to fields and strains, for 1 phase, in our DFT code (96 atoms): 4,800 s on 16 vCPUs (Intel Xeon).", "the phases relaxed again in LDA, in our DFT code, with steps from PET-MAD (96 atoms): 88 s on 8 vCPUs (Intel Xeon).", "LDA relaxations and responses to fields and strains, for 1 phase, in our DFT code (96 atoms): 1,997 s on 16 vCPUs (AMD EPYC).", "HSE06 relaxations and responses to fields and strains, for 1 phase, in our DFT code (96 atoms): 15,983 s on 16 vCPUs (Intel Xeon)."]}